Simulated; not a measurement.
{"formula": "Ag4Zn2Ga5", "space_group": "C2/m", "property": "electric field gradients and quadrupole couplings", "method": {"name": "r²SCAN", "program": "dft", "known_error": "In our tests on 74 crystals, 83 quadrupole couplings of various elements lay typically 10% from the measured ones, and within 25% four times in five, though small ones can be far off."}, "notes": ["The gradients are for atoms at rest. Vzz is the tensor's principal value of largest size. A coupling is the size of eQVzz/h, for the isotope's tabulated quadrupole moment Q (Stone, IAEA, INDC(NDS)-0833, 2021). A site's number counts its element's sites in the structure's order."], "caution": "Some of these results are doubtful; see the notes after them.", "structure": {"cell": {"a": 19.579, "b": 2.947, "c": 6.511, "beta": 102.54}, "sites": [["Ag", "4i", 0.1813, 0, 0.4498], ["Ag", "4i", 0.4536, 0, 0.6369], ["Zn", "4i", 0.0864, 0, 0.7224], ["Ga", "2a", 0, 0, 0], ["Ga", "4i", 0.2779, 0, 0.1847], ["Ga", "4i", 0.3666, 0, 0.9187]], "relaxed_in": "r²SCAN", "starting_structure": "a calculated one from the Alexandria database"}, "values": {"sites": {"Ag1": {"Vzz_1e21_V_per_m2": null}, "Ag2": {"Vzz_1e21_V_per_m2": -2.19, "asymmetry": 0.11}, "Zn": {"Vzz_1e21_V_per_m2": -2.97, "asymmetry": 0.06, "isotope": "67Zn", "quadrupole_coupling_size_MHz": 8.76, "highest_NQR_line_MHz": 2.63}, "Ga1": {"Vzz_1e21_V_per_m2": -4.62, "asymmetry": 0.03, "Vzz_axis": "at 45° to its shortest bond (to Zn)", "isotope": "69Ga", "quadrupole_coupling_size_MHz": 19.1, "highest_NQR_line_MHz": 9.55}, "Ga2": {"Vzz_1e21_V_per_m2": -4.92, "asymmetry": 0.31, "Vzz_axis": "along c", "isotope": "69Ga", "quadrupole_coupling_size_MHz": 20.3, "highest_NQR_line_MHz": 10.3}, "Ga3": {"Vzz_1e21_V_per_m2": -5.47, "asymmetry": 0.09, "Vzz_axis": "along c", "isotope": "69Ga", "quadrupole_coupling_size_MHz": 22.6, "highest_NQR_line_MHz": 11.3}}}, "ground_state": {"method": "r²SCAN", "program": "dft", "energy_above_hull_meV_per_atom": 69, "magnetic_order": "none"}, "notes_on_the_results": {"notes": ["In 10²¹ V/m², Vzz comes out as −0.67 (asymmetry 0.06) at Ag1. That isn't given as a value, since it changes much with the k-points.", "By Löwdin's projections, Ga1's p orbital along the axis of Vzz holds 1.02 electrons, and the two across it 0.70 each on average; Ga2's p orbital along the axis of Vzz holds 0.82 electrons, and the two across it 0.70 each on average; Ga3's p orbital along the axis of Vzz holds 0.96 electrons, and the two across it 0.66 each on average. These counts move charge from anions to cations, so they compare only between sites with like neighbours, and to about 0.03 electron. In our tests such counts followed large changes of a gradient, but not always those of about 10%.", "At Ag2 and Zn, a coarser mesh of k-points may change the gradient by up to a quarter, or by 0.04 × 10²¹ V/m² where it is small."]}, "run_times": {"this_property": ["r²SCAN single point with electric field gradients, 2 runs (11 atoms): 23 s (480 k-points) and 35 s (1,260 k-points) on 16 vCPUs (Intel Xeon).", "r²SCAN single point (11 atoms, 480 k-points): 32 s on 16 vCPUs (Intel Xeon).", "Together these used 24 vCPU-minutes."]}}